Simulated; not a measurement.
{"formula": "Sr2RuAuN", "space_group": "P4/mmm", "property": "Mössbauer parameters", "of": {"nucleus": "99Ru"}, "method": {"name": "r²SCAN", "program": "dft", "known_error": "In our tests its isomer shifts missed 11 measured ones by 0.06 mm/s on average, of a range of 1.9."}, "notes": ["The parameters are for atoms at rest. Velocities are for the γ ray of 89.4 keV. The coupling is eQVzz, for the excited level's tabulated quadrupole moment Q of +231 mb (Stone, IAEA, INDC(NDS)-0833, 2021).", "The isomer shift is against Ru metal, from the density at the nucleus by a straight line that is fitted to the measured shifts of 11 sites. Four of those are complex ions, which we calculated in salts of our own choice. We haven't compared this nucleus's calculated couplings with measured ones.", "Spin–orbit coupling is left out, which can move the gradients at and beside Au. In our tests it moved some heavy elements' by next to nothing, and Bi's in Bi₂Se₃ by over half."], "values": {"sites": {"Ru": {"isomer_shift_mm_per_s": 0.05, "quadrupole_coupling_mm_per_s": -1.67, "Vzz_1e21_V_per_m2": -21.6, "asymmetry": 0, "Vzz_axis": "along c (towards a neighbouring N)"}}}, "structure": {"cell": {"a": 5.397, "c": 3.776}, "sites": [["Sr", "2e", 0, 0.5, 0.5], ["Ru", "1a", 0, 0, 0], ["Au", "1c", 0.5, 0.5, 0], ["N", "1b", 0, 0, 0.5]], "relaxed_in": "r²SCAN", "starting_structure": "a calculated one from the Alexandria database"}, "ground_state": {"method": "r²SCAN", "program": "dft", "energy_above_hull_meV_per_atom": 42, "magnetic_order": "none"}, "notes_on_the_results": {"notes": ["By Löwdin's projections, Ru's d orbitals hold 7.19 electrons, and dxy + dx²−y² − (dxz + dyz)/2 − dz² is +1.04, with z along the axis of Vzz. These counts move charge from anions to cations, so they compare only between sites with like neighbours, and to about 0.03 electron. A positive imbalance makes Vzz more positive, but uneven p orbitals, which aren't counted, often outweigh it."]}, "run_times": {"this_property": ["r²SCAN single point with electric field gradients, 2 runs (5 atoms): 19 s (1,764 k-points) and 29 s (3,564 k-points) on 4 vCPUs (AMD EPYC).", "r²SCAN single point (5 atoms, 784 k-points): 11 s on 4 vCPUs (AMD EPYC).", "Together these used 3.9 vCPU-minutes."]}}